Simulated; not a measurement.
{"formula": "Y4CoRh", "space_group": "C2/c", "property": "orbital make-up of the electronic states", "method": {"name": "r²SCAN, with Löwdin's projections of the states", "program": "our DFT code", "known_error": "In our tests on 61 crystals, our DFT code and VASP agreed within 0.05 eV on a centre and 1 point on a share nine times in ten, but another choice of orbitals often changes a share by 10 to 60% of itself, and typically moves a centre by 0.1 eV, or by 0.3 for an early metal's d and 0.7 for a metal's p."}, "notes": ["Our DFT code projects the states on free atoms' orbitals, made orthogonal by Löwdin's method, and our own script averages over energy, so counts and shares are approximate.", "The remaining notes are on the crystal's structure and ground state.", "r²SCAN puts the magnetic metals Cr, Fe and Co too low in energy beside many of their compounds, so one that has been made can seem unstable, most of all where that element is among its competing phases.", "r²SCAN can give a metal moments that are too large, or that the real one lacks, and can choose the wrong order."], "caution": "The crystal's structure or ground state is in some doubt; see the notes after the results.", "structure": {"cell": {"a": 8.943, "b": 12.911, "c": 6.29, "beta": 124.55}, "sites": [["Y", "8f", 0.129, 0.1752, 0.099], ["Y", "8f", 0.1996, 0.4376, 0.2622], ["Co", "4e", 0, 1.0003, 0.25], ["Rh", "4e", 0, 0.6383, 0.25]], "relaxed_in": "r²SCAN", "starting_structure": "a calculated one from the Alexandria database"}, "values": {"filled_shells": null, "shares_at_the_fermi_level_percent": null}, "ground_state": {"method": "r²SCAN", "program": "our DFT code", "energy_above_hull_meV_per_atom": 63, "magnetic_order": "ferrimagnetic", "kind_of_order_is_decided_in_this_method": false}, "notes_on_the_results": {"notes": ["A run for this analysis departs from the ground state's: a moment differs by 0.82 μB. So one of the two isn't converged, or they are in different states. For that reason its figures, which follow, don't count as the crystal's values. Filled states per atom, of the shells that this analysis covers, with their centre, and in brackets their mean energies around the 10% and the 90% mark: Y 4d, 2.0 electrons at −1.74 eV (−3.12 to −0.22); Co 3d, 8.0 electrons at −1.48 eV (−2.15 to −0.91); Rh 4d, 8.4 electrons at −2.63 eV (−3.09 to −1.80). Energies are from the Fermi level, and states are counted down to −12 eV, or −17 for Y 4d. A shell may have gaps between its marks, and a little weight in a distant band can pull either one far out. The d shell of Y is wide enough to take in part of its neighbours' states, so its count can be too high.", "A run for this analysis departs from the ground state's: a moment differs by 0.82 μB. So one of the two isn't converged, or they are in different states. For that reason its figures, which follow, don't count as the crystal's values. States at the Fermi level, per eV and per atom of each element: Y 4d 0.577, Co 3d 0.308 and Rh 4d 0.155. So the states there are 68% Y 4d, 9% Co 3d, 5% Rh 4d and 18% in other orbitals. The d shell of Y is wide enough to take in part of its neighbours' states, so its share can be too high. All the states, of both spins, per eV and atom: 0.566 at the Fermi level. Below it they average 0.921 over 0.3 eV and 1.057 over 1.5 eV, and above it 1.027 and 1.207. Averaged over about 0.1 eV, the curve that gives those means has 0.970 at its own Fermi level, so the figures at the Fermi level depend much on how the states are smeared and sampled. Within 1.5 eV of the Fermi level, and averaged over about 0.1 eV, that density is highest (2.11) at −1.35 eV, and stays above half of that from −1.98 to −1.02 eV, which reaches beyond those 1.5 eV. It is lowest (0.46) at −0.65 eV.", "The remaining notes are on the crystal's structure and ground state.", "The magnetic order is undecided, since the lowest states are too close to rank with confidence."]}, "run_times": {"this_property": ["Our DFT code, r²SCAN single point with density of states (12 atoms, 7×7×7 k-mesh, 12×12×12 k-mesh for the density of states, spin-polarised): 4.5 min on 32 vCPUs (AMD EPYC).", "Our DFT code, r²SCAN single point with density of states, 3 runs (12 atoms, 12×12×12 k-mesh for the density of states, spin-polarised): from 4.1 min (7×7×7 k-mesh) to 12 min (10×10×10 k-mesh) on 16 vCPUs (AMD EPYC), summing to 27 min.", "Together these used 9.5 vCPU-hours."]}}